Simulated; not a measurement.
{"formula": "Na3AlBi2", "space_group": "Ibam", "property": "refractive index and optical absorption", "method": {"name": "r²SCAN+rVV10 by independent particles, moved to HSE06's gap, without excitons, local fields, phonons or spin–orbit coupling", "program": "dft", "known_error": "In our test on PbTe, whose gap spin–orbit coupling nearly closes, this method falsely made it a solar cell of 28% efficiency."}, "notes": ["If p, d or f levels of Bi form a band edge, spin–orbit coupling mixes them, which can shrink the spread between polarisations.", "The onsets share the error of HSE06's gap. In our tests on 56 compounds of Tl, Pb or Bi, HSE06 without spin–orbit coupling missed the measured gap by 0.5 eV on average, and was usually too wide.", "The remaining notes are on the crystal's structure and ground state.", "The ground state's two gaps alone don't show whether spin–orbit coupling has inverted the bands.", "Without spin–orbit coupling, the gap in r²SCAN+rVV10 of a compound of Pb, Bi or Po can be far wider than the real one, as it is in PbTe and Bi₂Te₃.", "With spin–orbit coupling a gap in r²SCAN+rVV10 is usually too narrow, unless the bands are inverted, so it needn't be nearer the real one than the gap without."], "caution": "Some of these results are doubtful; see the notes after them.", "values": {"refractive_index_at_long_wavelengths": 3.44, "electronic_permittivity": 11.9, "refractive_index_at_589_nm": 3.91, "refractive_index_at_589_nm_by_polarisation": {"along a": 3.33, "along b": 4.02, "along c": 4.41}, "birefringence_at_long_wavelengths": 0.32, "birefringence_at_589_nm": 1.076, "abbe_number": null, "onset_of_direct_absorption_at_1_per_μm_eV": 0.93, "onset_above_band_gap_eV": 0.23, "onset_of_direct_absorption_at_10_per_μm_eV": 1.55, "direct_absorption_at_589_nm_per_μm": 37, "efficiency_of_an_ideal_solar_cell_0.5_μm_thick_by_direct_absorption_percent": 20.1}, "structure": {"cell": {"a": 6.647, "b": 15.221, "c": 6.872}, "sites": [["Na", "4a", 0, 0, 0.25], ["Na", "8j", 0.2649, 0.3256, 0], ["Al", "4b", 0.5, 0, 0.25], ["Bi", "8j", 0.2088, 0.6155, 0]], "relaxed_in": "r²SCAN+rVV10", "starting_structure": "a calculated one, made by putting other elements into a structure from the Materials Project or the Crystallography Open Database and relaxing it with the learned potential PET-OMat"}, "ground_state": {"method": "r²SCAN+rVV10", "program": "dft", "energy_above_hull_meV_per_atom": 12, "magnetic_order": "none"}, "notes_on_the_results": {"notes": ["Spin–orbit coupling takes much of HSE06's gap, so this spectrum, which lacks it, may be far from the real one.", "Every transition is moved down by 0.01 eV, which makes the least direct gap 0.70 eV, as in HSE06. That is also its band gap.", "The transition across r²SCAN+rVV10's least direct gap, at Γ, is allowed: its Kane energy 2|p|²/m is 3.88 eV, as a mean over polarisations (0.00 along a, 0.00 along b and 12 along c). Another strong transition lies only 0.10 eV higher, and isn't counted.", "Some polarisation reaches 1 per μm at 0.78 eV, and at 1.08 eV all of them do, a spread of 0.30 eV. By axis, it is first reached at 0.89 eV along a, 1.08 eV along b and 0.78 eV along c.", "Up to 8 eV, the mean ε₂, smoothed by 0.1 eV, has a peak of 16 at 3.3 eV.", "Light of 589 nm lies above the direct gap, so the index there is the real part of a complex one, which we haven't tested and which can change fast with the wavelength. The mean index doesn't rise from 656 nm to 486, where it is 4.16 and 3.75, so it has no Abbe number.", "Sunlight (AM1.5G) offers 60.7 mA/cm² above the band gap of 0.70 eV, of which a film 500 nm thick on a mirror, with no reflection at its front, absorbs 51.9. With only the radiative loss of a perfect absorber with that gap, a film's efficiency would be 20.1%.", "Spin–orbit coupling, which is left out, narrows the least direct gap by 0.54 eV, and may move the onsets by as much. A solar cell's efficiency could be far from this one.", "Spin–orbit coupling may invert these bands, which would make this spectrum's edge false.", "The remaining notes are on the crystal's structure and ground state.", "The crystal's relaxation moved far from the starting structure."]}, "run_times": {"this_property": ["HSE06 single point with band energies (12 atoms, 48 k-points, bands at 4 k-points): 39 s on 16 vCPUs (Intel Xeon).", "r²SCAN+rVV10 single point with independent-particle optics (12 atoms, 120 k-points, 60-point k-mesh for the optics, 122 bands, k·p interpolation between the k-points): 71 s on 4 vCPUs (AMD EPYC).", "r²SCAN+rVV10 single point with independent-particle optics (12 atoms, 120 k-points, 1 k-point for the optics, 20 empty bands): 42 s on 4 vCPUs (AMD EPYC).", "Together these used 18 vCPU-minutes."]}}